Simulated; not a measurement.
{"material": "amorphous SiO₂/largely crystalline HfO₂ with an oxide layer of 75% La and 25% Sm", "family": "dipole layers between amorphous silica and largely crystalline hafnia", "design": {"dopant": "La", "codopant": "Sm", "share": 25}, "added_cations_1e14_per_cm2": {"La": 5.44, "Sm": 1.81}, "method": "Learned potentials made this structure. NEP89 quenched the two films, and PET-MAD relaxed them, and then, with every mass set to 25 u, melted the middle of the stack at 5000 K, held it at 3200 K for 4.5 ps, cooled it to 1400 K in 9 ps and then to 100 K, and relaxed it. r²SCAN in our DFT code at 500 eV (PAW, Γ point, dipole correction) then relaxed it for up to 12 steps, towards 0.12 eV/Å. Atoms tagged 0 stayed where the potentials put them, and those tagged 2 moved as one body. The undoped stacks' and crystalline oxides' values were calculated beforehand in our DFT code, with the same PAW files. A threshold shift is the vacuum step of a blank, which is the same stack with a layer of HfO₂, less this stack's. The learned potential is poor for open 4f shells, so it melted Y in place of Sm, and only the DFT relaxation tells the two apart. There Sm is trivalent, with its 4f electrons held in the core, so their levels are left out of the gap.", "check_against_measurements": "This method missed its check: for six elements, differences between mean shifts were 0.32 V off, where 0.25 was allowed and predicting no change gives 0.44. That supports a large change's direction, and not its size. The other quantities are unchecked. No measured shift was compared for Sm.", "limits": "There is no silicon channel, gate metal or fixed charge, and the layer was put at the interface by hand. The potentials have no explicit long-range electrostatics. PET-MAD's energies favour large dipoles more than r²SCAN's do, so it probably exaggerates differences between layers. The slab's free faces can set its gap. The melt's height is fixed by an assumed volume for each oxide, which the added thickness mostly repeats.", "note": "This is one small glass. Its step scatters from glass to glass by 0.6 to 1.2 V, depending on the layer, so only the mean of many is a prediction. A state's shares are as our DFT code divides it among the atoms, and another division would give other shares.", "caution": "Some of these results are doubtful; see the notes after them.", "zero_of_the_shifts": "The blank only adds HfO₂ to HfO₂, which should shift nothing, yet its vacuum step lies 0.26 ± 0.05 V from that of the stack with no layer, for an unknown cause. So the zero of these shifts is unsure by about that much, and those from the blank were mostly more negative than the measured ones.", "threshold_shift_of_all_cells_V": {"mean": -0.629, "standard_error": 0.072, "cells": 127, "mean_from_the_stack_with_no_layer": -0.373}, "r2SCAN": {"vacuum_step_hafnia_less_silica_eV": -0.196, "slab_gap_eV": 3.867, "highest_filled_state_shares": {"Si": 0.0, "O": 0.95, "Hf": 0.04, "Sm": 0.0, "La": 0.0}, "lowest_empty_state_shares": {"Si": 0.06, "O": 0.33, "Hf": 0.01, "Sm": 0.0, "La": 0.61}, "threshold_shift_V": -1.887, "largest_force_left_eV_per_angstrom": 0.104, "dopants": {"La": {"effective_coordination_number": 4.94, "oxygen_bond_angstrom": 2.394, "share_of_its_oxygens_on_Si": 0.41, "share_of_its_oxygens_on_Hf": 0.59}, "Sm": {"effective_coordination_number": 5.83, "oxygen_bond_angstrom": 2.347, "share_of_its_oxygens_on_Si": 0.25, "share_of_its_oxygens_on_Hf": 0.75}}, "Si_O_Si_bridges": 42, "oxygens_on_one_Si": 12, "O_O_bonds": 0}, "structure_from_the_learned_potentials": {"cell_angstrom": [10.5, 10.5, 29.0], "elements": "Si Si Si O O Si O Si O O O O O Si O Si O Si O O O Si O O Si O O O O O Si Si Si O Si Si O Si O O O O Si O Si O O O O O Si Si O O O Si Si O O O Si O O Si O O O O O O O O Hf O O O Hf O O O O O O O O O O O Hf Hf O O O O Hf O Hf Hf Hf Hf Hf O O O O Hf O Hf O Hf Hf O O O O Hf O O Hf O Hf Hf Hf O O Hf Hf O Hf Hf O O O O Hf O O O O O O O O O O Sm La O La La O O O La O La O O O La O O O Sm", "tags": "10000010011110101010001000001111110011000001101000111111111011110110100012221221221222211111122111212121121212221121112221122111221221211122122111111111111111111111", "positions_angstrom": [[7.572, 6.641, 11.441], [4.351, 6.326, 8.644], [2.448, 8.462, 7.796], [2.838, 4.144, 5.956], [7.627, 9.33, 5.098], [5.653, 1.527, 7.545], [4.861, 1.042, 8.888], [7.677, 0.293, 5.792], [6.146, 0.677, 6.226], [3.016, 8.242, 16.648], [6.486, 7.802, 11.697], [3.934, 6.299, 10.174], [8.21, 2.78, 11.717], [7.079, 5.138, 5.898], [7.85, 9.968, 11.156], [1.261, 4.443, 6.205], [0.412, 2.358, 12.001], [0.442, 7.311, 6.146], [5.15, 9.501, 10.357], [1.574, 8.473, 6.412], [0.241, 3.421, 5.404], [9.214, 2.897, 5.721], [0.357, 6.222, 9.929], [8.537, 1.519, 5.062], [8.112, 7.9, 5.728], [5.745, 7.101, 8.486], [7.882, 7.853, 7.349], [10.353, 6.924, 7.597], [9.946, 3.748, 9.933], [2.441, 8.835, 12.06], [0.061, 7.574, 9.07], [9.262, 10.078, 10.328], [9.734, 3.346, 11.492], [1.974, 4.292, 10.292], [7.291, 6.694, 8.338], [4.309, 4.074, 6.634], [5.772, 3.11, 10.632], [6.309, 9.41, 11.549], [3.362, 9.729, 8.144], [4.557, 2.524, 6.946], [8.149, 4.062, 5.336], [8.451, 0.153, 7.21], [8.473, 1.536, 8.078], [9.465, 8.67, 9.532], [4.045, 10.3, 9.509], [7.405, 5.312, 7.49], [1.446, 8.424, 9.076], [3.285, 7.091, 7.71], [7.002, 2.208, 8.148], [9.685, 7.836, 5.294], [4.838, 3.904, 13.969], [9.799, 5.894, 13.404], [7.953, 6.578, 9.823], [6.572, 3.169, 19.041], [9.595, 5.432, 14.95], [6.782, 3.607, 11.734], [1.739, 10.176, 11.606], [9.118, 0.961, 9.469], [1.289, 2.605, 14.661], [4.376, 4.826, 8.069], [0.641, 1.679, 13.498], [9.883, 4.604, 12.438], [1.817, 0.598, 12.994], [0.694, 4.669, 9.409], [0.984, 4.418, 7.825], [2.824, 0.4, 10.493], [4.196, 2.636, 14.714], [9.368, 2.627, 7.318], [5.807, 10.208, 12.84], [7.318, 6.586, 5.164], [1.026, 5.926, 5.568], [5.529, 4.662, 5.708], [3.167, 9.799, 17.898], [3.788, 6.379, 22.116], [6.275, 1.133, 23.875], [3.788, 9.879, 22.118], [8.211, 2.486, 19.905], [6.318, 6.38, 21.918], [1.07, 6.375, 21.939], [4.983, 4.893, 20.217], [6.274, 4.631, 23.872], [3.476, 1.125, 23.936], [3.012, 0.576, 16.294], [8.715, 8.127, 23.938], [1.03, 4.626, 23.895], [6.275, 8.136, 23.868], [9.045, 2.872, 22.124], [10.342, 0.99, 16.64], [6.122, 9.971, 19.823], [6.658, 8.669, 16.851], [5.058, 8.169, 20.322], [2.667, 5.396, 16.261], [10.231, 8.012, 20.327], [6.317, 9.886, 21.914], [2.327, 6.376, 23.519], [7.851, 5.839, 19.041], [9.158, 7.374, 18.64], [6.082, 6.54, 19.64], [10.162, 1.124, 22.419], [4.506, 3.011, 19.504], [7.568, 9.877, 23.503], [1.956, 0.75, 18.939], [1.072, 9.877, 21.938], [9.299, 3.007, 18.386], [9.698, 1.152, 13.982], [2.327, 2.875, 23.518], [7.663, 0.665, 19.68], [10.16, 4.624, 22.421], [2.626, 3.746, 19.685], [7.568, 6.377, 23.506], [2.327, 9.876, 23.519], [9.044, 9.875, 22.122], [7.229, 8.401, 18.984], [10.211, 1.265, 20.306], [6.32, 2.875, 21.916], [0.668, 9.879, 19.772], [0.273, 6.466, 17.913], [4.367, 3.049, 17.532], [7.568, 2.874, 23.505], [3.475, 8.126, 23.935], [4.906, 4.629, 22.399], [2.852, 2.566, 16.252], [4.193, 6.573, 15.916], [1.072, 2.871, 21.936], [3.79, 2.878, 22.12], [0.864, 2.818, 19.378], [9.708, 9.757, 16.292], [3.347, 7.166, 14.157], [4.905, 8.13, 22.397], [4.907, 1.129, 22.399], [1.316, 3.186, 17.424], [1.031, 8.128, 23.896], [8.714, 4.624, 23.936], [5.329, 5.013, 15.062], [10.161, 8.127, 22.421], [5.195, 9.825, 17.98], [4.856, 1.111, 20.234], [0.641, 8.854, 15.332], [1.031, 1.128, 23.896], [8.717, 1.123, 23.937], [8.48, 7.78, 16.726], [9.045, 6.376, 22.126], [3.474, 4.628, 23.934], [3.88, 4.377, 12.745], [0.735, 6.606, 13.421], [9.97, 2.952, 16.163], [3.374, 9.409, 14.412], [7.656, 10.152, 15.92], [2.618, 6.441, 12.03], [3.606, 2.947, 10.878], [8.754, 6.86, 12.536], [7.779, 2.828, 15.711], [9.986, 9.338, 18.229], [1.752, 6.139, 19.667], [5.406, 8.294, 15.426], [6.796, 4.283, 17.044], [0.174, 10.201, 11.158], [6.191, 3.234, 13.23], [6.95, 5.195, 11.743], [7.37, 1.18, 14.16], [2.206, 8.658, 19.281], [5.522, 6.562, 17.632], [0.026, 4.479, 20.275], [0.951, 6.726, 15.744]]}, "structure_after_r2SCAN": {"cell_angstrom": [10.5, 10.5, 29.0], "elements": "Si Si Si O O Si O Si O O O O O Si O Si O Si O O O Si O O Si O O O O O Si Si Si O Si Si O Si O O O O Si O Si O O O O O Si Si O O O Si Si O O O Si O O Si O O O O O O O O Hf O O O Hf O O O O O O O O O O O Hf Hf O O O O Hf O Hf Hf Hf Hf Hf O O O O Hf O Hf O Hf Hf O O O O Hf O O Hf O Hf Hf Hf O O Hf Hf O Hf Hf O O O O Hf O O O O O O O O O O Sm La O La La O O O La O La O O O La O O O Sm", "tags": "10000010011110101010001000001111110011000001101000111111111011110110100012221221221222211111122111212121121212221121112221122111221221211122122111111111111111111111", "positions_angstrom": [[7.522, 6.597, 11.411], [4.351, 6.326, 8.644], [2.448, 8.462, 7.796], [2.838, 4.144, 5.956], [7.627, 9.33, 5.098], [5.653, 1.527, 7.545], [4.873, 1.022, 8.872], [7.677, 0.293, 5.792], [6.146, 0.677, 6.226], [3.128, 8.207, 16.541], [6.451, 7.77, 11.671], [3.943, 6.308, 10.163], [8.122, 2.683, 11.488], [7.079, 5.138, 5.898], [7.836, 9.94, 11.13], [1.261, 4.443, 6.205], [0.388, 2.349, 11.827], [0.442, 7.311, 6.146], [5.165, 9.452, 10.284], [1.574, 8.473, 6.412], [0.241, 3.421, 5.404], [9.214, 2.897, 5.721], [0.327, 6.237, 9.926], [8.537, 1.519, 5.062], [8.112, 7.9, 5.728], [5.745, 7.101, 8.486], [7.882, 7.853, 7.349], [10.353, 6.924, 7.597], [9.881, 3.795, 9.856], [2.415, 8.799, 11.966], [0.048, 7.584, 9.065], [9.247, 10.069, 10.307], [9.645, 3.286, 11.377], [1.927, 4.316, 10.291], [7.291, 6.694, 8.338], [4.309, 4.074, 6.634], [5.684, 3.121, 10.441], [6.29, 9.372, 11.502], [3.362, 9.729, 8.144], [4.557, 2.524, 6.946], [8.149, 4.062, 5.336], [8.451, 0.153, 7.21], [8.473, 1.536, 8.078], [9.444, 8.682, 9.48], [4.06, 10.283, 9.488], [7.405, 5.312, 7.49], [1.437, 8.426, 9.066], [3.285, 7.091, 7.71], [7.002, 2.208, 8.148], [9.685, 7.836, 5.294], [4.852, 3.865, 13.814], [9.699, 5.782, 13.358], [7.968, 6.592, 9.808], [6.628, 3.091, 18.861], [9.56, 5.349, 14.908], [6.72, 3.555, 11.546], [1.737, 10.149, 11.522], [9.124, 0.961, 9.457], [1.337, 2.645, 14.455], [4.376, 4.826, 8.069], [0.667, 1.696, 13.332], [9.65, 4.454, 12.445], [1.854, 0.626, 12.855], [0.661, 4.692, 9.397], [0.984, 4.418, 7.825], [2.825, 0.384, 10.432], [4.213, 2.62, 14.583], [9.368, 2.627, 7.318], [5.75, 10.201, 12.749], [7.318, 6.586, 5.164], [1.026, 5.926, 5.568], [5.529, 4.662, 5.708], [3.307, 9.777, 17.775], [3.876, 6.314, 21.875], [6.363, 1.068, 23.634], [3.876, 9.814, 21.877], [8.284, 2.441, 19.71], [6.405, 6.314, 21.677], [1.158, 6.31, 21.698], [5.063, 4.846, 19.972], [6.362, 4.566, 23.632], [3.564, 1.06, 23.695], [3.079, 0.528, 16.156], [8.803, 8.062, 23.698], [1.118, 4.561, 23.654], [6.363, 8.071, 23.627], [9.132, 2.807, 21.883], [10.462, 0.965, 16.435], [6.25, 9.909, 19.583], [6.768, 8.612, 16.6], [5.155, 8.112, 20.075], [2.826, 5.313, 16.202], [10.29, 7.973, 20.086], [6.405, 9.821, 21.673], [2.415, 6.311, 23.278], [7.945, 5.782, 18.802], [9.253, 7.325, 18.393], [6.191, 6.483, 19.433], [10.25, 1.059, 22.178], [4.575, 2.933, 19.324], [7.656, 9.812, 23.262], [2.059, 0.717, 18.762], [1.16, 9.812, 21.697], [9.339, 2.974, 18.192], [9.741, 1.129, 13.807], [2.414, 2.81, 23.278], [7.761, 0.619, 19.454], [10.247, 4.559, 22.18], [2.708, 3.686, 19.498], [7.656, 6.312, 23.265], [2.414, 9.811, 23.278], [9.132, 9.81, 21.881], [7.348, 8.345, 18.748], [10.287, 1.198, 20.076], [6.407, 2.81, 21.675], [0.752, 9.82, 19.54], [0.371, 6.382, 17.737], [4.423, 2.955, 17.366], [7.655, 2.808, 23.264], [3.563, 8.061, 23.694], [4.994, 4.564, 22.158], [2.89, 2.522, 16.113], [4.292, 6.536, 15.772], [1.16, 2.806, 21.696], [3.878, 2.813, 21.879], [0.946, 2.757, 19.199], [9.837, 9.755, 16.036], [3.218, 7.092, 14.113], [4.993, 8.065, 22.156], [4.995, 1.064, 22.158], [1.379, 3.172, 17.264], [1.119, 8.063, 23.655], [8.802, 4.558, 23.696], [5.397, 5.003, 14.835], [10.248, 8.062, 22.18], [5.34, 9.785, 17.733], [4.927, 1.009, 19.992], [0.829, 8.909, 15.065], [1.119, 1.063, 23.655], [8.805, 1.058, 23.696], [8.604, 7.74, 16.478], [9.133, 6.311, 21.886], [3.562, 4.563, 23.693], [3.861, 4.354, 12.625], [0.649, 6.449, 13.255], [9.975, 3.011, 15.964], [3.294, 9.379, 14.341], [7.761, 10.103, 15.689], [2.585, 6.403, 11.966], [3.544, 2.909, 10.819], [8.666, 6.79, 12.538], [7.724, 2.754, 15.502], [10.152, 9.264, 17.947], [1.873, 6.063, 19.438], [5.49, 8.219, 15.198], [6.801, 4.205, 16.874], [0.167, 10.173, 11.111], [6.141, 3.141, 13.028], [6.889, 5.142, 11.611], [7.386, 1.128, 13.966], [2.318, 8.625, 19.119], [5.62, 6.504, 17.426], [0.098, 4.416, 20.06], [1.089, 6.693, 15.563]]}, "notes_on_the_results": {"known_limit": "Where our DFT code holds a lanthanide's 4f shell in the core, it uses pslibrary's PAW files with an added f projector. That projector was set by agreement with VASP, so a repeat in VASP isn't wholly independent. "}, "run_times": ["melt and quench of 2 cells with the learned potential PET-MAD, 64 runs (164 atoms): 2,258 to 6,462 s each on 4 vCPUs (AMD EPYC, Intel Xeon).", "r²SCAN relaxation in our DFT code, 128 runs (164 atoms): 135 to 974 s each on 16 vCPUs (AMD EPYC, Intel Xeon).", "HSE06 single point in our DFT code, 4 runs (164 atoms): 419 to 680 s each on 16 vCPUs (AMD EPYC, Intel Xeon)."]}